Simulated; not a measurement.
{"formula": "Ba2BiFeS5", "space_group": "Pnma", "property": "magnetic ordering temperature, exchange couplings and magnons", "method": {"name": "r²SCAN+rVV10 fit to collinear orders' energies, with a classical Monte Carlo", "program": "The DFT code and UppASD 6.0.2", "known_error": "On insulators in our tests, it came within a quarter of the measured ordering temperature for 8 of 17, and was mostly too high."}, "notes": ["These values belong to the calculated collinear order, which may well not be the real one, and another order would have others.", "The couplings are from the energies of collinear orders, with the relaxed crystal held. 13 runs were made, in cells of up to 72 atoms. The k-meshes have 8 to 18 points.", "The Curie–Weiss temperature is much rougher than an ordering temperature, and can have the wrong sign where couplings compete.", "With the same couplings, quantum spins S would have mean-field and Curie–Weiss temperatures (S + 1)/S times as large as these classical ones.", "For Cr, Mn, Fe and Ni, r²SCAN's couplings are about 1.2 to 2.2 times too strong (judging by Alaei et al., arXiv:2504.15764). Classical spins order too low, which partly hides that in the temperature.", "The values leave out spin–orbit coupling.", "The remaining notes are on the crystal's structure and ground state.", "Without a U, the gap in r²SCAN+rVV10 of a compound with moments on an open d shell can be several times too narrow.", "r²SCAN+rVV10 can choose the wrong magnetic order, or give one to a crystal that really has none."], "caution": "Some of these results are doubtful; see the notes after them.", "values": {"neel_temperature_K": null}, "structure": {"cell": {"a": 12.099, "b": 8.896, "c": 8.831}, "sites": [["Ba", "8d", 0.1773, 0.0098, 0.1138], ["Bi", "4c", 0.4855, 0.25, 0.9625], ["Fe", "4c", 0.4048, 0.25, 0.3265], ["S", "4c", 0.0043, 0.25, 0.9651], ["S", "4c", 0.2243, 0.25, 0.3819], ["S", "4c", 0.2857, 0.25, 0.8695], ["S", "8d", 0.0549, 0.5466, 0.6809]], "relaxed_in": "r²SCAN+rVV10", "starting_structure": "a measured one from the Crystallography Open Database"}, "measured": ["The measured magnetic order is antiferromagnetic, at 2 K, by neutron diffraction, on a powder (Sheath et al., Inorganic Chemistry, 2024).", "The measured Néel temperature is 35 K, by neutron diffraction, on a powder (Sheath et al., Inorganic Chemistry, 2024).", "The measured Weiss temperature is −55 K, fitted between 250 and 300 K, from the magnetic susceptibility, on a powder (Sheath et al., Inorganic Chemistry, 2024).", "A real order can be non-collinear, or repeat over a longer distance than any of the few arrangements that are calculated.", "A measured Weiss temperature is the intercept of a fit, and depends on the range that is fitted and on the crystal field as well as on the exchange."], "ground_state": {"method": "r²SCAN+rVV10", "program": "dft", "energy_above_hull_meV_per_atom": 0, "magnetic_order": "antiferromagnetic"}, "notes_on_the_results": {"notes": ["The fit is too poor for any of the figures below to be given as a value. Such a misfit comes from couplings of more than two spins, from orbitals that are filled differently in different orders, or from longer couplings than could be fitted.", "They are fitted to E = −Σ J e·e over pairs of unit vectors, so a positive J favours parallel spins. There are 6 couplings, out to 8.9 Å, which take in those of longer bonds. Of the couplings, 4 are too small to tell from none, and taken as none. The fit misses the energies by 2.9 meV per spin, where those energies span 17 meV per spin. The spins are Fe 5.0 μB, by the orders' net moments.", "The chief couplings in meV, each with the first atom's number of such neighbours and how their spins lie: Fe–Fe −4.58 (2 at 5.87 Å, opposed), −1.89 (4 at 7.30 Å, half opposed).", "All of one atom's couplings add up to: Fe +9.15 meV. In such a sum each counts as positive where it favours this order. In the model, parallel spins lie 13 meV per spin above this order, with the structure held.", "Cooled in UppASD, the model ends in another collinear order, 3.8 meV per spin below this order. That gain is 45.2% of the cooled state's energy. In that state the Fe–Fe pairs at 7.30 Å that are parallel in this order have a mean cosine of −1.00. The gain is under twice what the fit misses its own energies by, so it doesn't show which state is really lower.", "In a classical Monte Carlo (UppASD) the cooled state orders at 44 K, against 65 K in mean field. That state isn't the collinear order that was calculated. The Curie–Weiss temperature is −65 K."]}, "run_times": {"this_property": ["r²SCAN+rVV10 single point, 13 runs (spin-polarised): from 19 s (36 atoms, 18 k-points) to 44 s (72 atoms, 8 k-points) on 16 vCPUs (AMD EPYC), summing to 7.2 min.", "UppASD, classical Heisenberg Monte Carlo temperature scan with the model's ground state (8 spins and 24 couplings per cell, supercells of some thousands of spins): 22 s on 16 vCPUs (Intel Xeon).", "Together these used 2.0 vCPU-hours."]}}